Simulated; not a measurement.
{"formula": "Hf2TiPd4As4", "space_group": "Pm", "property": "orbital make-up of the electronic states", "method": {"name": "r²SCAN, with Löwdin's projections of the states", "program": "our DFT code", "known_error": "In our tests on 61 crystals, our DFT code and VASP agreed within 0.05 eV on a centre and 1 point on a share nine times in ten, but another choice of orbitals often changes a share by 10 to 60% of itself, and typically moves a centre by 0.1 eV, or by 0.3 for an early metal's d and 0.7 for a metal's p."}, "notes": ["Our DFT code projects the states on free atoms' orbitals, made orthogonal by Löwdin's method, and our own script averages over energy, so counts and shares are approximate.", "A shell's centre is the mean energy of the middle 80% of its filled states, over all its element's atoms, and its marks are the means around their 10% and 90% points. Its count includes its share of the bonds, so a formally empty shell has one too.", "Energies are from the Fermi level, and states are counted down to −12 eV, or −17 for Hf 5d, Ti 3d, As 4s and As 4p. A shell may have gaps between its marks, so its centre is a mean and needn't be a level. Weight in a distant band can pull a mark far out, and the centre too.", "Densities of states are of both spins, and are converged to about 5%, except beside narrow peaks and in dips. Those at the Fermi level are averaged over about 0.1 eV, so beside a steep edge they take in its tail.", "The rest of the states lies in shells that aren't named, such as most elements' outer s, or in no orbital, as between the atoms. Most metals' empty p shells aren't projected on, so their neighbours' counts and shares take in part of that weight.", "These states are calculated without spin–orbit coupling, which would split Hf 5d."], "values": {"filled_shells": {"Hf 5d": {"electrons_per_atom": 3.0, "centre_eV": -3.24, "lower_mark_eV": null, "upper_mark_eV": -0.8}, "Ti 3d": {"electrons_per_atom": 2.9, "centre_eV": -2.23, "lower_mark_eV": -5.9, "upper_mark_eV": -0.6}, "Pd 4d": {"electrons_per_atom": 9.2, "centre_eV": -3.76, "lower_mark_eV": -5.7, "upper_mark_eV": -1.7}, "As 4s": {"electrons_per_atom": 1.5, "centre_eV": -12.12, "lower_mark_eV": -13.0, "upper_mark_eV": -7.1}, "As 4p": {"electrons_per_atom": 3.7, "centre_eV": -4.21, "lower_mark_eV": -6.5, "upper_mark_eV": -1.2}}, "states_at_the_fermi_level_per_eV_per_atom": 0.13, "mean_states_per_eV_per_atom_in_ranges_from_the_fermi_level": {"−1.5 to 0 eV": 0.49, "−0.3 to 0 eV": 0.13, "0 to 0.3 eV": 0.3, "0 to 1.5 eV": 0.6}, "shares_at_the_fermi_level_percent": {"Ti 3d": 29, "Hf 5d": 24, "Pd 4d": 21, "As 4p": 21, "As 4s": 1, "the rest": 4}, "states_at_the_fermi_level_per_eV_per_atom_of_its_element": {"Hf 5d": 0.17, "Ti 3d": 0.4, "Pd 4d": 0.074, "As 4s": 0.005, "As 4p": 0.073}}, "structure": {"cell": {"a": 6.509, "b": 3.878, "c": 7.65, "beta": 90.38}, "sites": [["Hf", "1a", 0, 0, 0], ["Hf", "1b", 0.4255, 0.5, 0.4941], ["Ti", "1a", 0.5084, 0, 0.8703], ["Pd", "1a", 0.1109, 0, 0.6231], ["Pd", "1a", 0.5959, 0, 0.246], ["Pd", "1b", 0.3237, 0.5, 0.1246], ["Pd", "1b", 0.8164, 0.5, 0.743], ["As", "1a", 0.182, 0, 0.3075], ["As", "1a", 0.7047, 0, 0.5629], ["As", "1b", 0.2293, 0.5, 0.811], ["As", "1b", 0.7224, 0.5, 0.0603]], "relaxed_in": "r²SCAN", "starting_structure": "a calculated one from the Open Quantum Materials Database"}, "ground_state": {"method": "r²SCAN", "program": "our DFT code", "energy_above_hull_meV_per_atom": 14, "magnetic_order": "none"}, "notes_on_the_results": {"notes": ["Part of Hf 5d lies far down, among the s bands, which pull its lower mark down to −8.5 eV, so that isn't given as a value.", "Within 1.5 eV of the Fermi level the density of states, per eV and atom and averaged over about 0.1 eV, is highest (0.89) at +0.75 eV. Within 1.5 eV of the Fermi level it is lowest (0.11) at −0.05 eV."]}, "run_times": {"this_property": ["Our DFT code, r²SCAN single point with density of states (11 atoms, 270 k-points, 1,530-point k-mesh for the density of states): 96 s on 16 vCPUs (AMD EPYC)."]}}